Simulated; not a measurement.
{"material": "amorphous Zr₆₇Sc₂₁Hf₁₂ oxynitride with 49% N", "nominal_atomic_percent": {"Hf": 4.76, "N": 29.57, "O": 30.78, "Sc": 8.33, "Zr": 26.57}, "how_its_cells_were_made": "The learned potential PET-MAD-S 1.6 cooled 6 melts of about 99 atoms (starting temperature 3900 to 4400 K) at 87 to 290 K/ps, with its pressure corrected to DFT's, to 45% of their starting temperature, and then to 300 K in a few ps. VASP, in r²SCAN+rVV10 without spin, then relaxed each glass's atoms and volume at 0 K. Springs kept the hot anions from pairing. So fast a quench leaves more disorder than a real glass has, and the composition may really crystallise or unmix.", "cell": "Number 5 of 6. One cell's values scatter about the glass's.", "atoms_in_the_cell": {"Hf": 5, "N": 28, "O": 30, "Sc": 8, "Zr": 25}, "structure": {"method": "A learned potential's quench, last relaxed in r²SCAN+rVV10 by our DFT code.", "cubic_cell_side_angstrom": 10.831, "positions_angstrom": {"Hf": [[1.2, 9.24, 10.29], [0.48, 1.66, 6.16], [4.59, 2.49, 10.78], [1.57, 7.03, 1.99], [9.07, 4.34, 5.65]], "N": [[10.5, 5.63, 6.75], [0.03, 10.46, 2.73], [10.64, 0.02, 10.58], [0.05, 8.11, 0.8], [3.06, 5.93, 1.04], [5.49, 6.52, 3.02], [2.28, 5.15, 3.84], [2.72, 10.77, 2.95], [4.04, 9.96, 5.83], [7.68, 10.65, 4.46], [9.58, 2.25, 5.43], [8.44, 3.45, 10.27], [8.09, 8.92, 10.48], [2.53, 0.34, 0.11], [8.28, 6.45, 4.98], [4.07, 2.16, 6.29], [5.73, 3.91, 9.52], [3.06, 3.14, 9.59], [0.14, 5.57, 9.58], [5.5, 1.26, 9.38], [0.29, 5.39, 1.6], [2.49, 3.12, 1.69], [8.24, 6.16, 1.17], [2.79, 5.75, 9.34], [10.6, 8.32, 8.78], [6.76, 1.44, 6.87], [0.19, 7.51, 3.66], [8.28, 8.34, 2.76]], "O": [[5.93, 6.55, 10.79], [10.21, 0.39, 7.39], [8.21, 6.72, 8.64], [1.26, 7.98, 6.22], [8.69, 9.14, 6.53], [8.42, 3.81, 7.52], [0.3, 2.8, 10.2], [5.02, 6.78, 8.46], [2.72, 8.08, 3.45], [5.22, 4.69, 6.44], [5.3, 8.96, 0.08], [0.86, 2.85, 7.67], [8.2, 0.88, 9.45], [1.44, 10.73, 5.56], [4.74, 4.04, 4.17], [2.51, 5.41, 6.67], [5.54, 9.39, 2.78], [5.94, 7.76, 5.46], [7.31, 3.99, 4.69], [2.66, 8.48, 0.74], [8.04, 0.47, 1.3], [2.77, 0.34, 8.05], [5.5, 3.71, 1.35], [10.36, 4.84, 4.15], [5.34, 0.71, 1.09], [2.49, 8.41, 8.86], [6.17, 9.68, 8.44], [10.49, 2.31, 1.97], [1.81, 2.48, 4.72], [5.25, 1.38, 3.94]], "Sc": [[9.46, 10.12, 9.0], [6.59, 0.34, 2.86], [2.39, 9.47, 7.04], [3.81, 7.19, 10.32], [4.49, 8.5, 4.27], [6.92, 4.72, 0.29], [1.42, 6.61, 8.18], [10.15, 3.99, 8.67]], "Zr": [[9.51, 7.38, 7.26], [3.39, 0.8, 4.78], [6.19, 5.78, 4.82], [3.15, 3.98, 5.44], [3.92, 4.67, 2.37], [6.64, 10.64, 10.43], [5.0, 0.42, 7.57], [3.86, 10.07, 1.31], [1.34, 0.99, 1.72], [1.16, 9.42, 3.99], [6.57, 7.61, 1.64], [0.8, 3.86, 2.81], [1.8, 1.66, 9.25], [6.57, 7.81, 9.17], [4.3, 4.83, 8.33], [7.69, 8.59, 4.77], [0.98, 6.23, 5.14], [9.45, 9.59, 1.52], [1.73, 4.6, 10.7], [9.37, 6.42, 2.95], [7.18, 2.67, 8.74], [9.65, 6.86, 10.5], [5.9, 2.64, 5.38], [9.43, 1.88, 0.26], [8.48, 0.59, 6.11]]}}, "density": {"method": "The volume that VASP's r²SCAN+rVV10 gave after the learned potential's quench.", "known_error": "It was 4% from the measured density (root mean square) in 45 oxide glasses and dense films.", "g_per_cm3": 5.76}, "thermal_conductivity": {"method": "Calculated by the harmonic theory of Allen and Feldman, in r²SCAN+rVV10 without spin, by our plane-wave PAW DFT code. That relaxed the cell's atoms again at its volume, to 0.003 eV/Å, and found its force constants by perturbation theory, at 500 eV and Γ. They were interpolated to 4×4×4 wavevectors, with the long-ranged forces of the Born charges. A mode's diffusivity sums its couplings to the others by the heat flux, and we gave that sum's delta function a Gaussian's standard deviation of 1.2 meV, which is four spacings of the lower half of the modes. The modes have Bose–Einstein statistics, and the structure is frozen at every temperature. Anharmonicity, the long free paths of sound waves, any electrons' heat and a film's interfaces are left out.", "known_error": "It usually reads low, and it failed its check on films. For about 55 bulk oxide glasses at room temperature, it gave a median 0.8 of the measured value, and 0.65 to 1.1 for eight in ten. About a quarter of those were measured as diffusivities, which we multiplied by our own heat capacities. For 19 oxide and nitride films the median was 0.8 too, but that range was 0.5 to 1.6, and it predicted the changes between one laboratory's films no better than assuming none. In–Zn and In–Ga–Zn oxides read 0.45 to 0.75, and no oxide of Hf or Zr could be checked. Other temperatures are nearly unchecked, and the cold values can be much lower still, as Si₃N₄'s was at 100 K.", "at_300_k_w_per_m_k": 0.915, "along_x_y_and_z_at_300_k_w_per_m_k": [0.935, 0.95, 0.86], "by_temperature_w_per_m_k": {"100 K": 0.459, "150 K": 0.639, "200 K": 0.766, "250 K": 0.854, "300 K": 0.915, "400 K": 0.99, "500 K": 1.03, "600 K": 1.05}}, "dielectric_response": {"method": "Perturbation theory in r²SCAN+rVV10 by our DFT code, on a shifted 2×2×2 mesh, with the ions' part from the harmonic modes at Γ. One soft mode can dominate that part in a cell.", "known_error": "These weren't themselves checked against measurements. In 356 oxide cells both constants were a median 2% above those of a method in VASP, whose static constant erred by about 25% against measured oxides. That one was 1.6 to 1.8 times too high for five of nine films with much La or Zr, and only 0.4 to 0.6 of the four highest measured constants, those of Nb₂O₅, SrTa₂O₆, LaLuO₃ and a bismuth borate.", "electronic_dielectric_constant": 6.14, "static_dielectric_constant": 31.7, "mean_born_charges_e": {"Hf": 4.7, "N": -3.37, "O": -2.73, "Sc": 3.79, "Zr": 4.89}}, "notes_on_the_results": {"remarks": ["2 of the 6 melts showed Bragg peaks at first, and ended amorphous only when cooled again, faster."]}, "run_times": ["r²SCAN+rVV10 relaxation, perturbation theory with a field and Allen–Feldman sums in our DFT code (96 atoms): 665 s on 16 vCPUs (AMD EPYC)."]}